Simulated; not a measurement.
{"formula": "Rb2Ag4S3", "space_group": "C2/m", "property": "point defect", "of": {"defect": "interstitial S"}, "method": {"name": "HSE06 supercell at one k-point, with the atoms held where r²SCAN left them after a search in PBEsol, and corrected for its size", "program": "VASP 6.6.1, with our DFT code for the band gap and the permittivities, and pydefect 0.10.1 for the correction"}, "notes": ["Charges from 0 to −2 were calculated, in a supercell of 54 atoms whose images lie 11.1 Å apart. There, at one mean-value k-point, away from Γ, VASP relaxed nine defect structures with PBEsol, and then, with r²SCAN, the best at each charge that the defect held. A relaxation stops, often at its first step in the second functional, once it is predicted to gain under 4 meV more in the first or 8 meV in the second, and that gain is counted. One that runs out of steps may have up to 50 meV left. The size correction (after Kumagai and Oba) uses a static permittivity of 8 to 22 by axis, from our DFT code's perturbation theory with r²SCAN. That functional gives this crystal a direct gap of only 0.44 eV, so the permittivity is a rough one, from a coarse k-mesh that avoids the points of high symmetry.", "VASP then ran HSE06 on one of the defect's structures and on the perfect cell, with the atoms held. Those are the states that were stable in r²SCAN or might become so, and the hybrid hasn't tested any other charge. The valence-band top is the perfect cell's highest level, moved by r²SCAN's step from its k-point to the true top, and the gap of 0.9 eV is HSE06's by our DFT code.", "Only its likeliest places were calculated, so a lower one may have been missed. Only the nearest neighbours are listed, so longer bonds may be left out.", "The remaining notes are on the crystal's structure and ground state.", "r²SCAN puts Cu's and Ag's filled d levels too high, so such a compound's gap is typically 0.6 to 1.1 eV too narrow, and can close."], "caution": "Some of these results are doubtful; see the notes after them.", "values": {"host_band_gap_eV": 0.94, "stable_charges": [0], "further_charges_may_be_stable": true, "transition_levels": []}, "structure": {"cell": {"a": 18.093, "b": 4.3, "c": 11.851, "beta": 108.39}, "sites": [["Rb", "4i", 0.1688, 0, 0.3407], ["Rb", "4i", 0.3113, 0, 0.1581], ["Ag", "4i", 0.0841, 0, 0.5833], ["Ag", "4i", 0.0873, 0, 0.0079], ["Ag", "4i", 0.4813, 0, 0.8688], ["Ag", "4i", 0.4882, 0, 0.6258], ["S", "4i", 0.0324, 0, 0.7742], ["S", "4i", 0.347, 0, 0.8929], ["S", "4i", 0.3614, 0, 0.4596]], "relaxed_in": "r²SCAN", "starting_structure": "a calculated one from the Materials Project"}, "ground_state": {"method": "r²SCAN", "program": "our DFT code", "energy_above_hull_meV_per_atom": 1, "magnetic_order": "none"}, "notes_on_the_results": {"notes": ["The defect is neutral at every Fermi level, with no level found in the gap. No positive state was found to be stable in the gap. No negative state was found to be stable in the gap.", "Counting from the valence-band top, the study from r²SCAN's energies, in the same gap, has no level in the gap.", "At a charge of 0, it has 1 S at 2.07 Å.", "At a charge of 0 at least one starting structure didn't settle, or rearranged the whole cell, and is left out. No run was made at a positive charge, since the search stops where PBEsol shows no level of the defect's own for more holes, so such a state isn't ruled out."], "on_the_method": {"known_error": "This sort of defect wasn't checked systematically, but donors' levels deeper than 0.1 eV were 0.3 eV from measured ones on average, and anion vacancies' 0.5 eV."}}, "run_times": {"this_property": ["Our DFT code, r²SCAN single point (18 atoms, 24 k-points): 15 s on 4 vCPUs (AMD EPYC).", "Our DFT code, HSE06 single point, 2 runs (18 atoms, 60 k-points): 3.3 to 4.1 min each on 32 vCPUs (AMD EPYC).", "Our DFT code, r²SCAN single point with band energies (18 atoms, 60 k-points, bands at 4 k-points): 25 s on 4 vCPUs (AMD EPYC).", "Our DFT code, r²SCAN DFPT permittivity and Born charges with their ground state (18 atoms, 25 k-points): 4.7 min on 16 vCPUs (AMD EPYC).", "Our DFT code, r²SCAN DFPT Γ-point phonons with their ground state (18 atoms, 25 k-points): 23 min on 16 vCPUs (AMD EPYC).", "pydefect, finite-size charge corrections, 5 runs: 2 to 3 s each on 4 vCPUs (AMD EPYC), summing to 13 s.", "Its runs, timed or not, include those on the perfect crystal, and the semilocal search for the defect's structures."]}}